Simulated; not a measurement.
{"formula": "Ti2CuGa", "space_group": "P4/mmm", "property": "relaxed structure and formation energy", "method": {"name": "r²SCAN", "program": "dft", "known_error": "On alloys and other crystals with few anions or none in our tests, it missed measured formation enthalpies by 0.05 eV per atom and volumes by 1.5% on average. Its competing phases and elements may have used any of our builds. Put on one zero, their energies agreed within 0.13 meV per atom in nine of ten, but about one magnetic run in fifty ended in another state."}, "notes": ["A learned potential took the relaxation's first steps, and DFT finished it. No distortion of lower symmetry was looked for, except any that an order of spins or orbitals brings, so the crystal may be unstable against one.", "The hull is built from a list of measured and predicted phases of these elements, in the same method. Most of those were relaxed by a learned potential and then loosely by DFT, which in a few left the potential's cell as it was.", "In our tests the cohesive energies of 22 transition metals missed by 0.4 eV per atom on average, and a compound carries its elements' errors in proportion.", "The states at the Fermi level are averaged over about 0.1 eV.", "The formation energy is relative to ω-Ti (lower in r²SCAN than its usual form), fcc Cu and α-Ga.", "Our list of phases has no other structure of this formula, so none was compared.", "r²SCAN can give a metal moments that are too large, or that the real one lacks, and can choose the wrong order."], "caution": "Some of these results are doubtful; see the notes after them.", "values": {"formation_energy_eV_per_atom": -0.345, "energy_above_hull_meV_per_atom": 28, "cohesive_energy_eV_per_atom": 4.37, "band_gap_eV": 0.0, "states_at_fermi_level_per_eV_per_atom": 0.51, "unenhanced_sommerfeld_coefficient_mJ_per_K2_per_mol_of_atoms": 1.19, "density_g_per_cm3": 6.37, "volume_Å3_per_atom": 14.93, "magnetic_order": "ferromagnetic", "kind_of_order_is_decided_in_this_method": false, "net_moment_μB_per_formula_unit": 1.79, "dimensions_of_bonding": 3, "is_polar": false, "nearest_neighbours_Å": {"Ti–Cu": 2.75, "Ti–Ga": 2.75}, "neighbours": {"Ti": "4 Cu at 2.75 Å, 4 Ga at 2.75 Å and 4 Ti at 2.79 Å [cuboctahedron]", "Cu": "8 Ti at 2.75 Å and 4 Ga at 2.79 Å [cuboctahedron]", "Ga": "8 Ti at 2.75 Å and 4 Cu at 2.79 Å [cuboctahedron]"}, "shortest_distances_of_other_pairs_Å": {"Cu–Cu": 3.84, "Ga–Ga": 3.84}, "lowest_mixture_of_other_formulas": [{"formula": "Ti5Ga3", "space_group": "I4/mcm", "share_of_atoms": 0.667, "formation_energy_eV_per_atom": -0.507, "structure_is_from": "the Materials Project"}, {"formula": "TiCu4", "space_group": "Pnma", "share_of_atoms": 0.208, "formation_energy_eV_per_atom": -0.091, "structure_is_from": "the Materials Project"}, {"formula": "TiCu2", "space_group": "Cmcm", "share_of_atoms": 0.125, "formation_energy_eV_per_atom": -0.129, "structure_is_from": "the Materials Project"}], "energy_above_that_mixture_meV_per_atom": 28}, "structure": {"cell": {"a": 3.942, "c": 3.844}, "sites": [["Ti", "2e", 0, 0.5, 0.5], ["Cu", "1a", 0, 0, 0], ["Ga", "1c", 0.5, 0.5, 0]], "relaxed_in": "r²SCAN", "before_relaxation": {"source": "a calculated one from the Alexandria database", "space_group": "P4/mmm", "cell": {"a": 3.954, "c": 3.858}, "sites": [["Ti", "2e", 0, 0.5, 0.5], ["Cu", "1a", 0, 0, 0], ["Ga", "1c", 0.5, 0.5, 0]]}}, "notes_on_the_results": {"notes": ["The relaxed crystal is itself among the listed phases, one from Alexandria.", "The magnetic order is undecided, since the lowest states are too close to rank with confidence."]}, "run_times": {"relaxation_and_ground_state": ["The learned potential PET-MAD, first guess at the structure, which DFT may not use (4 atoms): 12 s on 4 vCPUs (Intel Xeon).", "r²SCAN single point, 14 runs: from 2 s (4 atoms, 588 k-points, light settings) to 47 s (8 atoms, 1,728 k-points, spin-polarised) on 4 vCPUs, summing to 4.7 min.", "r²SCAN single point, 2 runs (16 atoms, 864 k-points, spin-polarised): 62 s to 1.7 min each on 16 vCPUs.", "r²SCAN relaxation, 2 runs (4 atoms, spin-polarised): 18 s (640 k-points, 6 steps) and 38 s (3,456 k-points, 5 steps) on 4 vCPUs (Intel Xeon).", "r²SCAN relaxation, 2 runs (spin-polarised): 20 s (4 atoms, 3,528 k-points, 6 steps) and 37 s (16 atoms, 180 k-points, 5 steps) on 16 vCPUs.", "r²SCAN relaxation, 2 runs (spin-polarised, 5 steps): 4 s (16 atoms, 192 k-points) and 4 s (8 atoms, 1,728 k-points) on one H100 GPU.", "r²SCAN single point, 2 runs (spin-polarised, light settings): 27 s (8 atoms, 294 k-points) and 79 s (4 atoms, 588 k-points) on 4 vCPUs (Intel Xeon).", "r²SCAN single point with band energies (4 atoms, 3,456 k-points, bands at 326 k-points, spin-polarised): 72 s on 4 vCPUs (AMD EPYC 7R13).", "Together these used 93 vCPU-minutes and 9 s of an H100."]}}